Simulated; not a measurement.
{"formula": "YCu2", "space_group": "Imma", "property": "electron–phonon coupling and superconductivity", "method": {"name": "Harmonic phonons and their coupling to the electrons by linear response in r²SCAN, without spin–orbit coupling, and then the isotropic Eliashberg equations, with an assumed μ* of 0.13, the conventional value (arXiv:cond-mat/9604124), which we take at the phonons' root mean square energy", "program": "dft", "known_error": "In our tests on 39 superconductors it gave 0.3 to 5.5 times the measured transition temperature, and typically 1.3 times, on 20 its λ was typically 1.5 times the value inferred from experiment, and a few metals that hardly superconduct, or don't, got transitions of up to 12 K."}, "notes": ["The mesh of phonons stands for a supercell 11 Å wide. The electrons' smearing of 0.4 eV, with which the phonons were calculated, can hide a weak charge-density wave. For the sums over the Fermi surface, the phonons and their coupling were interpolated onto a much denser mesh.", "Our own script gets the gap at 0 K, which is Δ and not 2Δ, from the isotropic transition by Mitrović's fit, the coherence length from that gap, and the penetration depth from λ and the plasma energy, as means over directions for a crystal without defects."], "caution": "Some of these results are doubtful; see the notes after them.", "values": {"electron_phonon_coupling_lambda": 0.5, "lambda_by_the_element_that_moves": {"Y": 0.2, "Cu": 0.3}, "three_lowest_branches_share_of_lambda_percent": 47, "most_strongly_coupled_share_of_the_zone_that_gives_half_of_lambda_percent": 39, "superconducting_temperature_K": 0.74, "superconducting_temperature_at_other_mu_star_K": {"0.10": 1.3, "0.16": 0.37}, "superconducting_temperature_anisotropic_K": 0.83, "superconducting_temperature_by_mcmillans_formula_K": 0.88, "superconducting_temperature_by_allen_and_dynes_formula_K": 0.9, "superconducting_gap_meV": 0.11, "london_penetration_depth_nm": 56, "coherence_length_nm": 550, "sommerfeld_coefficient_with_phonon_enhancement_mJ_per_K2_per_mol_of_formula_units": 6.6, "states_of_both_spins_at_fermi_level_per_eV_per_atom": 0.62, "plasma_energy_eV": 4.3, "root_mean_square_fermi_speed_1e6_m_per_s": 0.45, "coupling_weighted_logarithmic_mean_phonon_energy_meV": 10, "coupling_weighted_root_mean_square_phonon_energy_meV": 13, "lambda_times_mean_square_phonon_energy_meV2": 88, "phonon_energy_below_which_half_of_lambda_lies_meV": 11, "highest_phonon_energy_meV": 26}, "measured": ["The measured Sommerfeld coefficient is 8.2 mJ/K² per mole of formula units, from 1.5 to 300 K, from the heat capacity, on a polycrystal (Vejpravová et al., Acta Physica Polonica B, 2003).", "A measured coefficient includes the enhancement of the electrons' mass by phonons and by spin fluctuations.", "Measured: Sommerfeld coefficient 2.23 mJ/(K²·mol of atoms) (polycrystal, heat capacity fit).", "Measured: Sommerfeld coefficient 2.73 mJ/(K² mol of atoms) (from 1.5 to 300 K, from the heat capacity, on a polycrystal)."], "structure": {"cell": {"a": 4.257, "b": 6.857, "c": 7.256}, "sites": [["Y", "4e", 0, 0.25, 0.0429], ["Cu", "8h", 0, 0.0522, 0.665]], "relaxed_in": "r²SCAN", "starting_structure": "a measured one from the Crystallography Open Database"}, "ground_state": {"method": "r²SCAN", "program": "dft", "energy_above_hull_meV_per_atom": 0, "magnetic_order": "none"}, "notes_on_the_results": {"notes": ["The anisotropic transition temperature is from equations that let the gap vary over the Fermi surface, and follow the density of states away from the Fermi level. At a quarter of that temperature, the middle 90% of the states at the Fermi level have gaps of 0.089 to 0.155 meV, a spread of 55% of their mean. With a transition under 1 K, that spread is unsure, and isn't among the values.", "With an eighth of the points on the mesh for the Fermi surface, λ comes out 7% lower, and the transition 0.2 K lower. That is usually mostly the coarser mesh's own error, and no error bar. The full mesh's density of states is within 3% of the converged one. The phonons' own mesh wasn't refined. At q = (0, 0.5, 0.5) and q = (0.5, 0, 0.5) in the reciprocal axes of the cell that is given, where a distortion would double the primitive cell, the phonons are merely interpolated, so an instability there could be missed.", "The remaining notes are on the crystal's structure and ground state.", "Learned potentials relaxed some other structures of this formula and put them higher, and DFT didn't calculate them, so one may still be lower."]}, "run_times": {"this_property": ["r²SCAN single point, 2 runs (6 atoms): 7 s (96 k-points) and 17 s (864 k-points) on 4 vCPUs (AMD EPYC).", "r²SCAN relaxation (6 atoms, 360 k-points, 5 steps): 19 s on 4 vCPUs (AMD EPYC).", "r²SCAN DFPT electron–phonon coupling with its ground state, Boltzmann resistivity and Eliashberg equations (6 atoms, 432 k-points, 16-point q-mesh, 8,192-point fine k- and q-mesh): 44 min on 60 vCPUs (AMD EPYC).", "Together these used 44 vCPU-hours."]}}